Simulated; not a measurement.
{"formula": "Cd4BeS5", "space_group": "I-4", "property": "lattice thermal conductivity", "of": {"temperature_K": 300}, "method": {"name": "the phonons' Boltzmann equation with three-phonon, four-phonon and isotope scattering, and wave-like tunnelling between branches, on forces from r²SCAN", "program": "The DFT code, phono3py 4.13 and FourPhonon 1.3, with our own scripts for the force constants", "known_error": "In our test of r²SCAN near 300 K on 44 crystals that are bonded in three dimensions, it lay typically 13% above single crystals' measured values and 50% above polycrystals', and one in ten was off by a factor of 2."}, "notes": ["Cd and Be are ordered here on sites with like surroundings, over which a real sample may mix them at random. The conductivity is the ordered model's. Scattering by disorder is left out, so the disordered alloy's may be several times lower, above all where it mixes unlike masses.", "The conductivity is a mean over directions, for the perfect lattice as it is at 0 K, whether or not that survives to this temperature.", "The force constants were fitted to the forces in 142 randomly displaced supercells, with Born charges found by perturbation theory with r²SCAN.", "The strongest bonds set the cubic forces' share, which says little of a loosely held atom.", "The carriers' medians are weighted by the heat that each mode carries, and that of the free path needn't be the product of the other two. These medians follow whichever modes still carry the heat, so more scattering can raise them.", "Branches are counted from the lowest at each wavevector.", "The phonons' mesh has 882 wavevectors, and a listed mode's share of the heat is that of all its equivalent wavevectors together. The modes nearest Γ also stand for the longer waves that the mesh misses, so their shares, and those of the lowest frequencies, depend on the mesh.", "Tunnelling between branches is in the conductivity, and is left out of the shares of the heat and of the medians.", "The grains' walls are taken to scatter every phonon. The values by axis within one grain have the bulk crystal's tunnelling.", "An element's sites are numbered in the order in which the structure lists them.", "Wavevectors q are in the reciprocal axes of the conventional cell.", "The remaining notes are on the crystal's structure and ground state.", "The gap in r²SCAN is typically 20 to 30% too narrow, by our tests."], "values": {"conductivity_W_per_m_K": 5.8, "conductivity_by_axis_W_per_m_K": {"a": 6.2, "b": 6.2, "c": 5.0}, "isotopically_pure_conductivity_W_per_m_K": 5.9, "conductivity_in_100_nm_grains_W_per_m_K": 2.3, "conductivity_by_axis_within_one_100_nm_grain_W_per_m_K": {"a": 2.4, "b": 2.4, "c": 2.2}, "frequency_below_which_heat_is_carried_in_100_nm_grains_cm-1": {"50%": 41, "90%": 91}, "percent_of_heat_by_the_lowest_three_branches_in_100_nm_grains": 74, "lattice_thermal_diffusivity_mm2_per_s": 3.5, "isochoric_heat_capacity_MJ_per_m3_K": 1.64, "heat_carriers": {"median_free_path_nm": 190, "median_speed_km_per_s": 2.5, "median_lifetime_ps": 62, "percent_of_heat_capacity_that_carries_half_the_heat": 0.31}, "frequency_below_which_heat_is_carried_cm-1": {"50%": 29, "90%": 57}, "percent_of_heat_by_frequency_cm-1": {"0 to 20": 20, "20 to 30": 33, "30 to 40": 20, "40 to 50": 14, "50 to 60": 5, "60 to 70": 2, "70 to 80": 2, "80 to 90": 1, "over 90": 4}, "percent_of_heat_by_branch": {"1": 32, "2": 29, "3": 28, "4": 2, "5": 1, "6": 1, "7 to 30": 7}, "modes_that_carry_the_most_heat": [{"branch": 3, "at": "q = (1/7, 0, 0)", "equivalent_wavevectors": 4, "frequency_cm-1": 24, "speed_km_per_s": 4.5, "lifetime_ps": 180, "percent_of_heat": 8.4}, {"branch": 1, "at": "q = (1/7, 0, 0)", "equivalent_wavevectors": 4, "frequency_cm-1": 12, "speed_km_per_s": 2.9, "lifetime_ps": 290, "percent_of_heat": 5.8}, {"branch": 3, "at": "q = (1/7, 0, 1/9)", "equivalent_wavevectors": 8, "frequency_cm-1": 39, "speed_km_per_s": 4.4, "lifetime_ps": 60, "percent_of_heat": 5.7}, {"branch": 2, "at": "q = (1/7, 0, 1/9)", "equivalent_wavevectors": 8, "frequency_cm-1": 22, "speed_km_per_s": 3.1, "lifetime_ps": 91, "percent_of_heat": 4.3}, {"branch": 2, "at": "q = (1/7, 0, 0)", "equivalent_wavevectors": 4, "frequency_cm-1": 14, "speed_km_per_s": 2.7, "lifetime_ps": 210, "percent_of_heat": 3.8}, {"branch": 3, "at": "q = (0, 0, 1/9)", "equivalent_wavevectors": 2, "frequency_cm-1": 29, "speed_km_per_s": 4.3, "lifetime_ps": 120, "percent_of_heat": 3.5}, {"branch": 3, "at": "q = (1/7, 1/7, 1/9)", "equivalent_wavevectors": 8, "frequency_cm-1": 47, "speed_km_per_s": 4.1, "lifetime_ps": 46, "percent_of_heat": 3.2}, {"branch": 3, "at": "q = (1/7, 1/7, 0)", "equivalent_wavevectors": 4, "frequency_cm-1": 34, "speed_km_per_s": 4.3, "lifetime_ps": 76, "percent_of_heat": 3.0}], "heat_capacity_weighted_anharmonic_linewidth_percent_of_frequency": 1.2, "cubic_forces_at_classical_thermal_displacements_percent_of_harmonic": 22, "four_phonon_percent_of_heat_carrying_phonons_scattering": 13, "tunnelling_percent_of_conductivity": 2}, "structure": {"cell": {"a": 8.922, "c": 5.691}, "sites": [["Cd", "8g", 0.1045, 0.2902, 0.4999], ["Be", "2a", 0, 0, 0], ["S", "2c", 0, 0.5, 0.25], ["S", "8g", 0.0837, 0.8217, 0.786]], "relaxed_in": "r²SCAN", "starting_structure": "a calculated one, made by putting other elements into a structure from the Materials Project or the Crystallography Open Database and relaxing it with the learned potential PET-OMat"}, "ground_state": {"method": "r²SCAN", "program": "dft", "energy_above_hull_meV_per_atom": 25, "magnetic_order": "none"}, "notes_on_the_results": {"notes": ["The conductivity would be 17% higher without four-phonon scattering, and unchanged in the relaxation-time approximation.", "Our own correction for the longest sound waves, which phono3py's mesh samples poorly, gives 19% of the conductivity.", "Tunnelling isn't calculated again for the mean values without four-phonon scattering, with one isotope of each element and in grains, but is held at 0.10 W/(m K).", "By the fitted force constants, the lowest optical mode at Γ is 63 cm⁻¹, moving the atoms mostly perpendicular to c, with 89% of its kinetic energy on Cd and 11% on S (11% on S2); and the lowest mode of the waves that double the cell, at q = (1/2, 1/2, 0), is 44 cm⁻¹, moving the atoms mostly perpendicular to c, with 84% of its kinetic energy on Cd and 15% on S (10% on S2).", "A separate calculation of its harmonic spectrum, by frozen waves, found no imaginary mode at its own wavevectors."]}, "run_times": {"this_property": ["Drawing of randomly displaced supercells: 2 s on 4 vCPUs (AMD EPYC).", "r²SCAN single point, 110 runs: from 8 s (40 atoms, 2×2×2 k-mesh) to 39 s (50 atoms, 3×3×3 k-mesh) on 16 vCPUs (AMD EPYC), summing to 26 min.", "r²SCAN single point, 36 runs: from 15 s (30 atoms, 2×2×2 k-mesh) to 29 s (30 atoms, 12 k-points) on 4 vCPUs (AMD EPYC), summing to 13 min.", "r²SCAN DFPT permittivity and Born charges with their ground state (10 atoms, 81 k-points, further k-points of its own for the field's response): 29 s on 16 vCPUs (AMD EPYC).", "phono3py and FourPhonon, phonon Boltzmann transport with three-phonon scattering and randomly sampled four-phonon processes, after a fit of force constants to given forces (10 atoms, 882 three-phonon q-points): 3.1 min on 16 vCPUs (AMD EPYC).", "Together these used 8.7 vCPU-hours."]}}